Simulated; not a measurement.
{"formula": "GaTa4Se8", "space_group": "F-43m", "property": "surface energy and work function", "of": {"face": "(1 1 1)", "terminations": ["Ta, with 3 Se at 1.03 Å beneath it as cut", "Ga, with Se at 0.57 Å beneath it as cut"]}, "method": {"name": "r²SCAN on a slab", "program": "dft", "known_error": "In our r²SCAN tests, work functions were 0.2 eV too low on average and up to 0.7 (37 faces of 16 crystals), and five elements' mean surface energies within 21% of measurement; compounds' are untested."}, "notes": ["The surface stress is rough: in our test on one face of a metal, it went from 0.8 to 1.9 N/m with the mesh and the thickness.", "The cut breaks 6.4 Ta–Se (2.79 Å) and 2.1 Ga–Se (2.44 Å) bonds per nm², for the two new faces together.", "The slab's two sides differ, so its energy and stress are their means, and any pair of numbers is in the order of the terminations.", "The slab is bare and stoichiometric. A learned potential (PET-OMat) chose its cut and starting positions, from which r²SCAN relaxed it, with its middle held. A reconstruction may have been missed, and no other thickness was tried.", "The values leave out spin–orbit coupling."], "structure": {"cell": {"a": 10.442}, "sites": [["Ga", "4a", 0, 0, 0], ["Ta", "16e", 0.3979, 0.3979, 0.3979], ["Se", "16e", 0.1348, 0.1348, 0.1348], ["Se", "16e", 0.6352, 0.6352, 0.6352]], "relaxed_in": "r²SCAN", "starting_structure": "a measured one from the Crystallography Open Database", "slab": {"atoms": 26, "thickness_A": 12.1, "surface_cell": {"a": 7.38, "b": 7.38, "gamma": 120.0}}}, "values": {"mean_surface_energy_J_per_m2": 0.56, "work_function_eV": [3.3, 4.89], "mean_tensile_surface_stress_averaged_over_directions_N_per_m": -0.2, "outer_atoms_move_out_from_slab_middle_A": [{"Ta": -0.41}, {"Ga": -0.98}]}, "ground_state": {"method": "r²SCAN", "program": "dft", "energy_above_hull_meV_per_atom": 2, "magnetic_order": "none"}, "notes_on_the_results": {"notes": ["The remaining notes are on the crystal's structure and ground state.", "The ground state's Fermi level lies about 0.3 eV above a gap of about 0.4 eV, with 1 electron between them for every 13 atoms."]}, "run_times": {"this_property": ["The learned potential PET-OMat, first guess at the structure, which DFT may not use (13 atoms): 7 s on 4 vCPUs (AMD EPYC).", "The learned potential PET-OMat, screening and relaxations of candidate slabs, 3 runs (at most 112 atoms): from 82 s (1 face) to 5.3 min (7 faces) on 16 vCPUs (AMD EPYC), summing to 8.6 min.", "r²SCAN relaxation in a fixed cell, 3 runs (cell with vacuum): from 24 s (26 atoms, 25 k-points, 5 steps) to 93 s (39 atoms, 20 k-points, 9 steps) on 16 vCPUs (AMD EPYC), summing to 2.5 min.", "r²SCAN single point, 3 runs (cell with vacuum): from 26 s (26 atoms, 64 k-points) to 89 s (39 atoms, 48 k-points) on 16 vCPUs (AMD EPYC), summing to 2.5 min.", "r²SCAN single point, 3 runs (13 atoms): from 2.6 min (704 k-points) to 3.1 min (864 k-points) on 4 vCPUs (AMD EPYC), summing to 8.6 min.", "Together these used 4.2 vCPU-hours.", "These runs were for 3 cuts of its faces together."]}}